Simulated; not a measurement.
{"material": "amorphous SiO₂/largely crystalline HfO₂ with an oxide layer of 75% Sc and 25% Bi", "family": "dipole layers between amorphous silica and largely crystalline hafnia", "design": {"dopant": "Bi", "codopant": "Sc", "share": 75}, "added_cations_1e14_per_cm2": {"Bi": 1.81, "Sc": 5.44}, "method": "Learned potentials made this structure. NEP89 quenched the two films, and PET-MAD relaxed them, and then, with every mass set to 25 u, melted the middle of the stack at 5000 K, held it at 3200 K for 4.5 ps, cooled it to 1400 K in 9 ps and then to 100 K, and relaxed it. r²SCAN at 500 eV (PAW, Γ point, dipole correction) then relaxed it for up to 12 steps, towards 0.12 eV/Å. Atoms tagged 0 stayed where the potentials put them, and those tagged 2 moved as one body. The undoped stacks' and crystalline oxides' values were calculated beforehand in the DFT code, with the same PAW files. A threshold shift is the vacuum step of a blank, which is the same stack with a layer of HfO₂, less this stack's.", "check_against_measurements": "This method missed its check: for six elements, differences between mean shifts were 0.32 V off, where 0.25 was allowed and predicting no change gives 0.44. That supports a large change's direction, and not its size. The other quantities are unchecked. No measured shift was compared for Bi. Measured with Sc alone, in other stacks: −0.05 V for a whole film of its oxide, with fixed charge taken out (Adachi et al., ECS Transactions 11(4), 157, 2007).", "limits": "There is no silicon channel, gate metal or fixed charge, and the layer was put at the interface by hand. The potentials have no explicit long-range electrostatics. PET-MAD's energies favour large dipoles more than r²SCAN's do, so it probably exaggerates differences between layers. The slab's free faces can set its gap. The melt's height is fixed by an assumed volume for each oxide, which the added thickness mostly repeats.", "note": "This is one small glass. Its step scatters from glass to glass by 0.6 to 1.2 V, depending on the layer, so only the mean of many is a prediction. A state's shares are as the DFT code divides it among the atoms, and another division would give other shares.", "zero_of_the_shifts": "The blank only adds HfO₂ to HfO₂, which should shift nothing, yet its vacuum step lies 0.26 ± 0.05 V from that of the stack with no layer, for an unknown cause. So the zero of these shifts is unsure by about that much, and those from the blank were mostly more negative than the measured ones.", "threshold_shift_of_all_cells_V": {"mean": -0.292, "standard_error": 0.066, "cells": 126, "mean_from_the_stack_with_no_layer": -0.022}, "r2SCAN": {"vacuum_step_hafnia_less_silica_eV": -2.075, "slab_gap_eV": 3.743, "highest_filled_state_shares": {"O": 0.94, "Si": 0.03, "Hf": 0.0, "Sc": 0.03, "Bi": 0.0}, "lowest_empty_state_shares": {"O": 0.39, "Si": 0.0, "Hf": 0.6, "Sc": 0.0, "Bi": 0.0}, "threshold_shift_V": 1.527, "largest_force_left_eV_per_angstrom": 0.088, "dopants": {"Bi": {"effective_coordination_number": 2.96, "oxygen_bond_angstrom": 2.11, "share_of_its_oxygens_on_Si": 0.17, "share_of_its_oxygens_on_Hf": 0.67}, "Sc": {"effective_coordination_number": 4.35, "oxygen_bond_angstrom": 2.025, "share_of_its_oxygens_on_Si": 0.65, "share_of_its_oxygens_on_Hf": 0.25}}, "Si_O_Si_bridges": 41, "oxygens_on_one_Si": 14, "O_O_bonds": 0}, "structure_from_the_learned_potentials": {"cell_angstrom": [10.5, 10.5, 29.0], "elements": "O O Si Si O O O O O Si O O O Si Si Si O O Si O Si O O Si O Si O Si O O O O O O O Si Si O Si O Si Si Si O O O Si Si O Si O O O O Si O O Si O O O O O O Si O O O O O Si O Hf O O O O Hf Hf Hf O O O O O Hf O Hf O Hf O O O O Hf Hf O O Hf O O O Hf Hf Hf O O O O Hf O O Hf O O Hf Hf O O O O O O O O Hf O Hf O O O O Hf O O O Hf Hf O Hf O O Hf O O Sc Sc O O Bi O Sc Sc O O Sc O O Sc O O O Bi O", "tags": "01011100010100111110101100111011011000000010000101000001101110110101001122121222111121212111222212121112122211222112112212211112111212212221121211111111111111111111", "positions_angstrom": [[4.548, 9.423, 6.305], [9.848, 3.281, 9.453], [1.286, 8.733, 8.914], [0.066, 1.833, 9.868], [2.343, 10.466, 12.734], [2.99, 4.436, 12.273], [8.358, 1.677, 8.475], [8.595, 7.397, 7.769], [8.01, 4.345, 7.58], [4.418, 6.734, 10.317], [7.079, 8.586, 5.816], [3.59, 0.535, 10.47], [4.397, 6.359, 8.692], [4.321, 5.8, 7.196], [6.3, 8.649, 11.966], [2.144, 0.288, 11.177], [1.449, 9.573, 10.297], [8.674, 4.745, 12.232], [9.641, 5.866, 11.63], [0.946, 1.65, 8.457], [9.385, 7.41, 9.202], [2.76, 8.645, 8.227], [5.948, 1.329, 9.698], [4.481, 4.11, 11.776], [8.089, 6.135, 5.589], [7.242, 4.876, 6.236], [6.25, 9.509, 13.433], [4.375, 1.729, 9.757], [2.388, 6.848, 16.114], [6.336, 0.711, 5.333], [5.086, 8.114, 10.908], [2.885, 6.667, 10.864], [6.229, 2.314, 7.373], [4.237, 9.19, 15.333], [2.179, 6.51, 13.445], [0.662, 1.818, 6.847], [0.393, 9.435, 6.24], [3.767, 2.085, 8.307], [6.037, 2.273, 5.775], [2.039, 2.406, 6.271], [8.977, 3.139, 8.044], [6.831, 1.205, 8.373], [8.739, 9.931, 11.033], [0.237, 0.528, 5.94], [6.647, 10.227, 7.752], [4.456, 2.57, 5.634], [3.451, 2.866, 6.89], [1.432, 6.892, 14.82], [1.895, 8.942, 5.798], [2.122, 5.771, 12.002], [9.952, 2.892, 6.762], [6.951, 3.549, 5.264], [3.434, 4.455, 7.172], [9.718, 8.455, 5.646], [8.378, 7.651, 6.181], [4.297, 3.074, 10.592], [1.25, 1.665, 10.972], [3.227, 8.516, 6.653], [9.184, 8.794, 9.994], [0.678, 5.338, 11.479], [9.436, 0.8, 10.495], [3.613, 6.975, 6.325], [6.928, 7.268, 12.48], [7.589, 2.3, 14.164], [6.135, 9.835, 6.255], [8.964, 6.188, 10.15], [0.512, 7.299, 9.091], [9.034, 9.865, 12.636], [0.296, 9.447, 7.853], [5.799, 5.492, 6.63], [7.234, 3.477, 15.171], [7.109, 9.727, 11.021], [1.468, 0.108, 22.207], [5.303, 8.862, 21.728], [1.128, 7.116, 19.983], [0.1, 0.112, 23.68], [1.135, 3.714, 20.103], [9.305, 1.858, 23.307], [1.467, 7.108, 22.206], [9.305, 8.856, 23.31], [3.011, 3.539, 16.525], [2.007, 0.392, 16.182], [4.246, 1.23, 17.719], [7.093, 10.488, 16.032], [5.348, 7.111, 23.686], [7.669, 7.198, 18.534], [8.16, 0.108, 23.735], [5.157, 5.194, 19.665], [2.58, 1.858, 21.923], [10.27, 5.403, 19.596], [4.023, 3.422, 19.515], [9.518, 1.235, 17.637], [0.101, 7.111, 23.68], [8.16, 3.608, 23.734], [4.052, 8.857, 23.311], [6.717, 7.108, 22.212], [5.516, 3.788, 12.925], [0.053, 5.364, 21.722], [2.506, 0.045, 18.306], [7.828, 1.858, 21.923], [3.58, 8.629, 18.427], [8.899, 8.763, 18.084], [7.644, 3.738, 18.132], [1.468, 3.608, 22.206], [5.129, 9.014, 19.618], [8.159, 7.107, 23.736], [5.348, 0.11, 23.684], [7.829, 5.359, 21.922], [8.903, 5.715, 17.856], [5.24, 1.762, 19.527], [7.831, 8.857, 21.924], [5.349, 3.61, 23.686], [4.052, 5.358, 23.312], [9.206, 3.551, 19.377], [9.028, 7.103, 20.013], [4.053, 1.857, 23.312], [7.802, 0.02, 18.017], [6.152, 7.137, 20.048], [0.053, 8.862, 21.723], [5.302, 5.363, 21.728], [3.506, 5.795, 18.767], [0.1, 3.609, 23.678], [2.907, 3.609, 23.734], [6.493, 0.018, 19.948], [8.0, 7.648, 15.447], [10.394, 1.791, 19.557], [6.478, 3.618, 20.063], [6.717, 0.107, 22.212], [3.924, 0.191, 19.889], [6.44, 5.418, 18.132], [1.008, 8.465, 14.623], [2.908, 0.108, 23.734], [2.181, 7.178, 18.043], [0.053, 1.863, 21.721], [2.581, 8.858, 21.92], [1.211, 0.079, 20.029], [9.304, 5.358, 23.308], [6.716, 3.608, 22.212], [5.301, 1.863, 21.728], [2.404, 3.857, 18.358], [5.982, 3.256, 16.196], [2.907, 7.108, 23.733], [10.274, 8.914, 19.617], [2.58, 5.358, 21.921], [5.192, 5.477, 11.083], [9.543, 8.401, 14.026], [2.566, 9.734, 14.555], [9.748, 7.192, 12.552], [1.042, 5.35, 18.04], [4.251, 2.094, 15.774], [1.098, 8.955, 18.052], [6.115, 8.834, 15.48], [6.889, 5.313, 12.643], [8.484, 3.657, 16.275], [0.021, 6.148, 15.042], [8.776, 5.83, 15.748], [9.587, 10.476, 14.996], [7.237, 5.016, 14.64], [7.816, 0.395, 14.083], [1.509, 1.949, 18.295], [9.152, 0.158, 19.8], [6.892, 1.869, 18.278], [0.138, 1.513, 15.864], [6.353, 8.767, 17.959]]}, "structure_after_r2SCAN": {"cell_angstrom": [10.5, 10.5, 29.0], "elements": "O O Si Si O O O O O Si O O O Si Si Si O O Si O Si O O Si O Si O Si O O O O O O O Si Si O Si O Si Si Si O O O Si Si O Si O O O O Si O O Si O O O O O O Si O O O O O Si O Hf O O O O Hf Hf Hf O O O O O Hf O Hf O Hf O O O O Hf Hf O O Hf O O O Hf Hf Hf O O O O Hf O O Hf O O Hf Hf O O O O O O O O Hf O Hf O O O O Hf O O O Hf Hf O Hf O O Hf O O Sc Sc O O Bi O Sc Sc O O Sc O O Sc O O O Bi O", "tags": "01011100010100111110101100111011011000000010000101000001101110110101001122121222111121212111222212121112122211222112112212211112111212212221121211111111111111111111", "positions_angstrom": [[4.548, 9.423, 6.305], [9.836, 3.286, 9.455], [1.286, 8.733, 8.914], [0.052, 1.839, 9.847], [2.255, 10.483, 12.702], [2.894, 4.428, 12.258], [8.358, 1.677, 8.475], [8.595, 7.397, 7.769], [8.01, 4.345, 7.58], [4.333, 6.731, 10.278], [7.079, 8.586, 5.816], [3.577, 0.538, 10.473], [4.397, 6.359, 8.692], [4.321, 5.8, 7.196], [6.239, 8.65, 11.816], [2.112, 0.305, 11.143], [1.427, 9.579, 10.29], [8.596, 4.704, 12.158], [9.58, 5.811, 11.556], [0.946, 1.65, 8.457], [9.386, 7.389, 9.179], [2.76, 8.645, 8.227], [5.943, 1.363, 9.699], [4.378, 4.101, 11.76], [8.089, 6.135, 5.589], [7.242, 4.876, 6.236], [6.107, 9.47, 13.269], [4.365, 1.729, 9.749], [2.183, 6.839, 15.923], [6.336, 0.711, 5.333], [4.986, 8.116, 10.84], [2.795, 6.637, 10.778], [6.229, 2.314, 7.373], [4.026, 9.165, 15.195], [2.048, 6.567, 13.297], [0.662, 1.818, 6.847], [0.393, 9.435, 6.24], [3.767, 2.085, 8.307], [6.037, 2.273, 5.775], [2.039, 2.406, 6.271], [8.977, 3.139, 8.044], [6.831, 1.205, 8.373], [8.67, 9.93, 10.924], [0.237, 0.528, 5.94], [6.647, 10.227, 7.752], [4.456, 2.57, 5.634], [3.451, 2.866, 6.89], [1.203, 6.818, 14.646], [1.895, 8.942, 5.798], [2.024, 5.745, 11.906], [9.952, 2.892, 6.762], [6.951, 3.549, 5.264], [3.434, 4.455, 7.172], [9.718, 8.455, 5.646], [8.378, 7.651, 6.181], [4.236, 3.079, 10.571], [1.225, 1.685, 10.964], [3.227, 8.516, 6.653], [9.162, 8.773, 9.953], [0.601, 5.252, 11.393], [9.427, 0.786, 10.453], [3.613, 6.975, 6.325], [6.95, 7.289, 12.288], [7.428, 2.299, 13.912], [6.135, 9.835, 6.255], [8.927, 6.146, 10.078], [0.512, 7.299, 9.091], [8.889, 9.836, 12.526], [0.296, 9.447, 7.853], [5.799, 5.492, 6.63], [6.971, 3.475, 14.882], [7.036, 9.733, 10.865], [1.082, 0.126, 21.901], [4.917, 8.881, 21.422], [0.774, 7.133, 19.711], [-0.286, 0.13, 23.374], [0.795, 3.732, 19.799], [8.919, 1.876, 23.001], [1.081, 7.127, 21.9], [8.919, 8.875, 23.004], [2.726, 3.556, 16.233], [1.724, 0.373, 15.944], [3.939, 1.228, 17.422], [6.821, 10.524, 15.781], [4.962, 7.13, 23.38], [7.352, 7.215, 18.176], [7.774, 0.126, 23.429], [4.831, 5.224, 19.352], [2.194, 1.876, 21.617], [9.918, 5.405, 19.296], [3.704, 3.442, 19.168], [9.203, 1.282, 17.362], [-0.285, 7.129, 23.374], [7.774, 3.627, 23.428], [3.666, 8.875, 23.005], [6.331, 7.127, 21.906], [5.416, 3.78, 12.901], [-0.333, 5.382, 21.416], [2.177, 0.057, 18.037], [7.442, 1.877, 21.617], [3.238, 8.65, 18.173], [8.561, 8.808, 17.807], [7.303, 3.749, 17.846], [1.082, 3.627, 21.9], [4.813, 9.031, 19.308], [7.773, 7.126, 23.43], [4.962, 0.128, 23.378], [7.443, 5.378, 21.616], [8.576, 5.672, 17.61], [4.894, 1.778, 19.22], [7.445, 8.876, 21.618], [4.963, 3.628, 23.38], [3.666, 5.376, 23.006], [8.856, 3.555, 19.113], [8.678, 7.12, 19.687], [3.667, 1.875, 23.006], [7.501, 0.072, 17.747], [5.832, 7.16, 19.73], [-0.333, 8.881, 21.417], [4.916, 5.381, 21.422], [3.148, 5.807, 18.539], [-0.286, 3.628, 23.372], [2.521, 3.627, 23.428], [6.159, 0.029, 19.654], [7.792, 7.579, 15.365], [10.056, 1.822, 19.254], [6.13, 3.646, 19.767], [6.331, 0.126, 21.906], [3.596, 0.21, 19.604], [6.097, 5.428, 17.812], [0.714, 8.382, 14.512], [2.522, 0.126, 23.428], [1.854, 7.2, 17.817], [-0.333, 1.881, 21.415], [2.195, 8.877, 21.614], [0.866, 0.103, 19.736], [8.918, 5.376, 23.002], [6.33, 3.627, 21.906], [4.915, 1.882, 21.422], [2.076, 3.886, 18.047], [5.717, 3.247, 15.902], [2.521, 7.126, 23.427], [9.922, 8.938, 19.319], [2.194, 5.377, 21.615], [5.081, 5.48, 11.079], [9.29, 8.372, 13.886], [2.33, 9.611, 14.443], [9.699, 7.14, 12.46], [0.699, 5.375, 17.75], [3.966, 2.104, 15.481], [0.758, 8.966, 17.772], [5.889, 8.815, 15.327], [6.803, 5.329, 12.451], [8.207, 3.623, 16.026], [-0.114, 5.935, 14.867], [8.596, 5.742, 15.535], [9.326, 10.439, 14.869], [7.032, 5.041, 14.432], [7.598, 0.391, 13.886], [1.184, 1.974, 17.994], [8.817, 0.191, 19.525], [6.556, 1.886, 18.006], [-0.124, 1.529, 15.592], [6.016, 8.784, 17.634]]}, "run_times": ["melt and quench of 2 cells with the learned potential PET-MAD, 64 runs (164 atoms): 3,296 to 5,388 s each on 4 vCPUs (AMD EPYC).", "r²SCAN relaxation, 126 runs (164 atoms): 92 to 1,962 s each on 16 vCPUs (AMD EPYC, Intel Xeon).", "HSE06 single point, 4 runs (164 atoms): 405 to 858 s each on 16 vCPUs (AMD EPYC, Intel Xeon)."]}